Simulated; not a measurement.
{"formula": "Ac2CoRhO6", "space_group": "P2_1/c", "property": "orbital make-up of the electronic states", "method": {"name": "r²SCAN+U (U = 2.3 eV on Co), with Löwdin's projections of the states", "program": "our DFT code", "known_error": "In our tests on eleven compounds of Cr to Ni, VASP's U, which acts on other orbitals than our DFT code's, gave the d states 1 to 9 points more of the valence edge, in one made the lowest empty state another band's, and moved the d states' centre up by up to 0.4 eV and the anion's p down by up to 0.6 in the five where those were compared, while another choice of orbitals often changes a share by 10 to 60% of itself."}, "notes": ["Our DFT code projects the states on free atoms' orbitals, made orthogonal by Löwdin's method, and our own script averages over energy, so counts and shares are approximate.", "A shell's centre is the mean energy of the middle 80% of its filled states, over all its element's atoms, and its marks are the means around their 10% and 90% points. Its count includes its share of the bonds, so a formally empty shell has one too.", "What a shell has below the lowest energy that is counted, as in the 2s bands of N, O and F, is left out, so its count can be short.", "Energies are from the Fermi level, and states are counted down to −12 eV. A shell may have gaps between its marks, so its centre is a mean and needn't be a level. Weight in a distant band can pull a mark far out, and the centre too.", "The U lowers the filled states of the shell that it acts on and raises the empty ones, so these figures depend on its size.", "Densities of states are of both spins, and are converged to about 5%, except beside narrow peaks and in dips. Those at the Fermi level are averaged over about 0.1 eV, so beside a steep edge they take in its tail.", "The rest of the states lies in shells that aren't named, such as most elements' outer s, or in no orbital, as between the atoms. Most metals' empty p shells aren't projected on, so their neighbours' counts and shares take in part of that weight.", "The d shell of Ac is wide enough to take in part of the neighbours' states, so its weight in the filled states and at the Fermi level can be too high.", "The f shell of Ac is empty in the free atom, so its count is mixed in from other states, and its weight in the filled states and at the Fermi level depends much on the projection.", "The values leave out spin–orbit coupling.", "The remaining notes are on the crystal's structure and ground state.", "The magnetic orders were compared without spin–orbit coupling, which is strong on Rh, and can change which is lowest.", "r²SCAN+U can choose the wrong magnetic order, or give one to a crystal that really has none."], "caution": "The crystal's structure or ground state is in some doubt; see the notes after the results.", "structure": {"cell": {"a": 5.684, "b": 5.703, "c": 9.798, "beta": 125.5}, "sites": [["Co", "2a", 0, 0, 0], ["Rh", "2d", 0.5, 0, 0.5], ["Ac", "4e", 0.2554, 0.0248, 0.7498], ["O", "4e", 0.1949, 0.0112, 0.2542], ["O", "4e", 0.2591, 0.7188, 0.0317], ["O", "4e", 0.3149, 0.2211, 0.0318]], "relaxed_in": "r²SCAN+U (U = 2.3 eV on Co)", "starting_structure": "a calculated one from the Alexandria database"}, "values": {"filled_shells": {"Co 3d": {"electrons_per_atom": 7.1, "centre_eV": -3.37, "lower_mark_eV": -6.0, "upper_mark_eV": -0.8}, "Rh 4d": {"electrons_per_atom": 7.0, "centre_eV": -3.29, "lower_mark_eV": -6.1, "upper_mark_eV": -0.3}, "Ac 6d": {"electrons_per_atom": 1.1, "centre_eV": -3.75, "lower_mark_eV": -5.8, "upper_mark_eV": -1.3}, "Ac 5f": {"electrons_per_atom": 0.4, "centre_eV": -3.36, "lower_mark_eV": -5.8, "upper_mark_eV": -1.4}, "O 2p": {"electrons_per_atom": 4.8, "centre_eV": -3.31, "lower_mark_eV": -5.8, "upper_mark_eV": -1.2}}, "states_at_the_fermi_level_per_eV_per_atom": 0.18, "mean_states_per_eV_per_atom_in_ranges_from_the_fermi_level": {"−1.5 to 0 eV": 0.56, "−0.3 to 0 eV": 0.42, "0 to 0.3 eV": 0.28, "0 to 1.5 eV": 0.067}, "shares_at_the_fermi_level_percent": {"Rh 4d": 49, "O 2p": 37, "Co 3d": 8, "Ac 6d": 3, "Ac 5f": 1, "the rest": 2}, "states_at_the_fermi_level_per_eV_per_atom_of_its_element": {"Co 3d": 0.14, "Rh 4d": 0.88, "Ac 6d": 0.026, "Ac 5f": 0.01, "O 2p": 0.11}}, "ground_state": {"method": "r²SCAN+U", "program": "our DFT code", "energy_above_hull_meV_per_atom": 0, "magnetic_order": "ferromagnetic"}, "notes_on_the_results": {"notes": ["Within 1.5 eV of the Fermi level the density of states, per eV and atom and averaged over about 0.1 eV, is highest (0.92) at −0.40 eV. It stays above half of that from −1.18 to −0.12 eV. Within 1.5 eV of the Fermi level it is lowest (0.000) at +1.20 eV.", "The remaining notes are on the crystal's structure and ground state.", "The electrons with a U may settle in several states, and this is the lowest that a search found in this cell.", "The crystal comes out as a metal with its U, which suits insulators: a U favours moments, and an order of charges or orbitals that would open a gap can be missed."]}, "run_times": {"this_property": ["Our DFT code, r²SCAN+U single point with density of states (20 atoms, 180 k-points, 1,296-point k-mesh for the density of states, spin-polarised): 5.6 min on 16 vCPUs (Intel Xeon)."]}}